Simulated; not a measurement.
{"formula": "Eu2RhIrSn4", "space_group": "Amm2", "property": "Mössbauer parameters", "of": {"nucleus": "193Ir"}, "method": {"name": "r²SCAN", "program": "dft", "known_error": "These runs use the DFT code's usual PAW data, as the ground state did."}, "notes": ["The hyperfine field rests on the calculated magnetic order, leaves out its orbital and dipolar parts, which can be as large, and isn't given as a value. It has hardly been tested at this nucleus, and may be several times off.", "Spin–orbit coupling is left out, which can move the gradients at and beside Eu, Ir and Sn. In our tests it moved some heavy elements' by next to nothing, and Bi's in Bi₂Se₃ by over half.", "The gradients are those of the magnetic state, whose order, uneven filling of the orbitals or slight distortion can give a site a gradient or an asymmetry that the structure's symmetry forbids.", "The remaining notes are on the crystal's structure and ground state.", "r²SCAN puts Eu's filled 4f levels too high, which narrows the gap of a compound of divalent Eu or closes it, and its volume can be 5% too small.", "r²SCAN can choose the wrong magnetic order in a metal."], "caution": "The crystal's structure or ground state is in some doubt; see the notes after the results.", "structure": {"cell": {"a": 7.489, "b": 4.392, "c": 11.275}, "sites": [["Eu", "2a", 0, 0, 0], ["Eu", "2b", 0.5, 0, 0.1279], ["Rh", "2a", 0, 0, 0.2742], ["Ir", "2b", 0.5, 0, 0.8527], ["Sn", "4c", 0.201, 0, 0.7118], ["Sn", "4c", 0.2973, 0, 0.4131]], "relaxed_in": "r²SCAN", "starting_structure": "a calculated one from the Open Quantum Materials Database"}, "values": {"sites": {"Ir": {"isomer_shift_mm_per_s": -0.24, "quadrupole_splitting_mm_per_s": -1.8, "Vzz_1e21_V_per_m2": -11.1, "asymmetry": 0.58, "Vzz_axis": "along b", "contact_hyperfine_field_T": null}}}, "ground_state": {"method": "r²SCAN", "program": "dft", "energy_above_hull_meV_per_atom": 2, "magnetic_order": "ferromagnetic", "kind_of_order_is_decided_in_this_method": false}, "notes_on_the_results": {"notes": ["The parameters are for atoms at rest. Velocities are for the γ ray of 73 keV. The splitting has the sign of eQVzz, for the ground level's tabulated quadrupole moment Q of +751 mb (Stone, IAEA, INDC(NDS)-0833, 2021).", "At Ir the calculation gives a contact hyperfine field of −22.5 T, counted as positive along the crystal's net spin moment.", "By Löwdin's projections in the DFT code, Ir's d orbitals hold 8.19 electrons, and dxy + dx²−y² − (dxz + dyz)/2 − dz² is −0.06, with z along the axis of Vzz. These counts move charge from anions to cations, so they compare only between sites with like neighbours, and to about 0.03 electron. A positive imbalance makes Vzz more positive, but uneven p orbitals, which aren't counted, often outweigh it.", "The isomer shift is against Ir metal, from the density at the nucleus by a straight line that is fitted to the measured shifts of 7 sites. So few sites make the known error itself unsure, and five of them are complex ions, which we calculated in salts of our own choice.", "The remaining notes are on the crystal's structure and ground state.", "The magnetic order is undecided, since the lowest states are too close to rank with confidence.", "Spin–orbit coupling takes the ground state's density of states at the Fermi level from 0.57 to 0.77 per eV per atom. So large a change may come from a sharp peak, and is then unreliable."]}, "run_times": {"this_property": ["r²SCAN single point with electric field gradients (8 atoms, 2,160 k-points, spin-polarised): 2.5 min on 16 vCPUs (Intel Xeon).", "r²SCAN single point with electric field gradients on a coarser k-mesh as a check (8 atoms, 960 k-points, spin-polarised): 2.0 min on 16 vCPUs (Intel Xeon).", "r²SCAN single point (8 atoms, 576 k-points, spin-polarised): 44 s on 16 vCPUs (AMD EPYC).", "Together these used 84 vCPU-minutes."]}}